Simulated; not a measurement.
{"formula": "CaLa15Y4", "space_group": "P4/mmm", "property": "magnetic ground state among collinear orders", "method": {"name": "r²SCAN", "program": "dft", "known_error": "On metals with no moment on V to Ni or in an f shell in our tests, it told rightly whether a magnet has a net moment or is an antiferromagnet in 4 of 7, gave moments to 7 of 18 that have no magnetic order, and made weak magnets' moments several times too large. Its competing phases and elements may have used any of our builds. Put on one zero, their energies agreed within 0.13 meV per atom in nine of ten, but about one magnetic run in fifty ended in another state."}, "notes": ["The moments are spins alone, and a site's is that within a sphere whose radius is about 0.4 of its atom's shortest bond.", "A label such as La1 counts that element's sites, in the structure's order.", "r²SCAN can give a metal moments that are too large, or that the real one lacks, and can choose the wrong order."], "caution": "Some of these results are doubtful; see the notes after them.", "structure": {"cell": {"a": 5.335, "c": 26.87}, "sites": [["Ca", "1a", 0, 0, 0], ["La", "1c", 0.5, 0.5, 0], ["La", "2e", 0, 0.5, 0.5], ["La", "2h", 0.5, 0.5, 0.203], ["La", "2h", 0.5, 0.5, 0.401], ["La", "4i", 0, 0.5, 0.105], ["La", "4i", 0, 0.5, 0.3018], ["Y", "2g", 0, 0, 0.2022], ["Y", "2g", 0, 0, 0.4009]], "relaxed_in": "r²SCAN", "starting_structure": "a calculated one from the Alexandria database"}, "values": {"magnetic_order": "antiferromagnetic", "kind_of_order_is_decided_in_this_method": true, "net_moment_μB_per_formula_unit": 0.0, "site_moments_μB": {"La1": [0.73, -0.73]}, "list_of_orders": [{"order": "the ground state's order (spins opposed in all of the La1–La1 pairs at 5.32 Å)", "energy_meV_per_magnetic_atom": -542}, {"order": "spins opposed in half of the La4–Y2 pairs at 3.76 Å, all of the La4–La4 pairs at 5.23 Å and all of the La1–La1 pairs at 5.32 Å (0.2 μB on only half of the Y)", "energy_meV_per_magnetic_atom": -212}, {"order": "spins opposed in all of the La4–La4 pairs at 5.23 Å and all of the La1–La1 pairs at 5.32 Å", "energy_meV_per_magnetic_atom": -173}, {"order": "spins opposed in all of the La2–La4 pairs at 3.73 Å, none of the La4–Y2 pairs at 3.76 Å, none of the La4–La4 pairs at 5.23 Å and none of the La1–La1 pairs at 5.32 Å (0.3 μB on only half of the Y)", "energy_meV_per_magnetic_atom": 0}, {"order": "spins opposed in all of the La6–Y2 pairs at 3.70 Å and none of the La1–La1 pairs at 5.32 Å (0.2 μB on Y)", "energy_meV_per_magnetic_atom": 231}]}, "ground_state": {"method": "r²SCAN", "program": "dft", "energy_above_hull_meV_per_atom": 0}, "notes_on_the_results": {"notes": ["By their coarse meshes of k-points, the list's energies can be several meV off.", "Spins are opposed in all of the La1–La1 pairs at 5.33 Å and in none at 7.54 Å. The spins form alternating (110) layers, 3.8 Å apart.", "This is the lowest state found from 36 collinear starts. The list's distances and energies, per magnetic atom, are from rougher runs with fewer k-points, on the structure relaxed from parallel spins. With the two compared states relaxed and with the full k-points, this state lies 591 meV per magnetic atom below the state that parallel spins led to. Some spins of a parallel start turned over by themselves, so there is no relaxed parallel state to compare with. The list leaves out further states, from −161 up. The atoms that count as magnetic here are 7% of the La."]}}